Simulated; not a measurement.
{"material": "amorphous Sb₁₉S₈₁", "nominal_atomic_percent": {"S": 81.0, "Sb": 19.0}, "how_its_cells_were_made": "A learned potential (a NEP) cooled 6 melts of about 100 atoms (starting temperature 1200 K) at 0.7 K/ps, under 0.3 GPa, and another, PET-MAD, annealed them. VASP, in r²SCAN+rVV10 without spin, then relaxed each glass's atoms and volume at 0 K. The melts were cooled under a load, which was chosen to bring six trial glasses near their measured densities. So fast a quench leaves more disorder than a real glass has, and the composition may really crystallise or unmix.", "cell": "Number 2 of 6. One cell's values scatter about the glass's.", "atoms_in_the_cell": {"S": 79, "Sb": 18}, "structure": {"method": "A learned potential's quench, last relaxed in r²SCAN+rVV10 by our DFT code.", "cubic_cell_side_angstrom": 13.853, "positions_angstrom": {"S": [[13.43, 11.76, 1.1], [3.52, 3.68, 6.98], [12.6, 13.74, 4.21], [8.28, 4.23, 10.19], [12.72, 6.0, 2.0], [7.44, 12.69, 10.26], [11.16, 6.21, 5.63], [0.85, 8.4, 0.49], [5.25, 13.5, 13.73], [5.63, 10.11, 8.24], [8.03, 10.47, 6.14], [10.04, 5.4, 0.1], [11.66, 5.59, 10.76], [4.0, 6.44, 1.65], [5.53, 12.97, 3.41], [6.72, 0.26, 7.05], [2.66, 8.64, 11.74], [12.99, 4.12, 10.1], [3.98, 2.42, 12.21], [10.38, 13.21, 6.77], [8.99, 13.38, 13.48], [0.32, 11.94, 11.44], [0.75, 6.58, 1.42], [5.02, 6.4, 12.18], [1.9, 4.92, 11.67], [0.03, 12.71, 7.22], [11.92, 4.7, 0.59], [0.06, 2.78, 6.52], [6.8, 7.62, 3.68], [2.2, 10.31, 6.92], [5.06, 2.46, 3.88], [10.65, 9.49, 13.62], [8.9, 13.59, 3.6], [0.57, 13.55, 1.02], [13.43, 8.4, 10.45], [7.32, 2.24, 1.41], [5.03, 0.68, 8.16], [2.07, 12.39, 4.18], [5.69, 4.41, 3.8], [5.42, 5.02, 1.81], [3.46, 8.88, 3.99], [3.04, 11.07, 0.98], [10.67, 10.67, 3.58], [3.5, 0.15, 6.85], [9.25, 2.36, 7.52], [10.35, 12.19, 8.44], [8.86, 5.24, 1.78], [3.23, 3.83, 10.68], [10.17, 7.98, 5.72], [7.69, 11.06, 1.71], [11.55, 9.65, 10.4], [7.51, 2.02, 6.38], [5.53, 12.16, 10.78], [12.91, 6.97, 11.71], [10.38, 8.71, 11.7], [12.2, 9.35, 3.38], [7.49, 8.01, 0.15], [7.0, 2.52, 13.31], [4.6, 8.34, 12.48], [12.35, 0.92, 12.44], [6.26, 4.59, 9.77], [12.42, 3.35, 5.24], [2.86, 2.64, 13.78], [0.2, 3.69, 11.79], [9.18, 4.24, 8.31], [7.46, 7.27, 7.31], [5.42, 11.7, 12.79], [7.51, 0.88, 10.26], [2.09, 4.69, 3.97], [1.03, 1.3, 9.43], [10.89, 13.51, 9.96], [5.9, 6.53, 10.21], [1.08, 6.57, 7.06], [2.84, 9.96, 10.2], [9.45, 1.7, 3.89], [6.48, 9.37, 6.45], [9.24, 8.03, 7.6], [13.27, 9.31, 5.2], [10.63, 2.33, 2.33]], "Sb": [[0.88, 0.33, 12.33], [3.38, 13.25, 2.15], [8.78, 7.69, 2.23], [9.02, 1.54, 12.14], [11.3, 12.78, 2.36], [3.85, 11.07, 5.21], [7.2, 13.51, 1.61], [11.83, 12.36, 12.06], [3.56, 8.72, 8.2], [2.76, 2.5, 4.97], [1.98, 12.97, 8.63], [1.32, 10.07, 2.4], [8.24, 10.3, 13.33], [12.97, 2.07, 3.17], [3.19, 5.81, 5.84], [5.2, 8.63, 2.13], [12.89, 0.99, 7.98], [13.57, 6.82, 5.07]]}}, "density": {"method": "The volume that VASP's r²SCAN+rVV10 gave after the learned potential's quench.", "known_error": "It was about 4% under the measured density in 32 chalcogenide glasses and films.", "g_per_cm3": 2.95}, "thermal_conductivity": {"method": "Calculated by the harmonic theory of Allen and Feldman, in r²SCAN+rVV10 without spin, by our plane-wave PAW DFT code. That relaxed the cell's atoms again at its volume, to 0.003 eV/Å, and found its force constants by perturbation theory, at 300 eV and Γ. They were interpolated to 4×4×4 wavevectors. The long-ranged forces of the Born charges are left out in this cell, where the filled and empty levels at that k-point, which may be a defect's, lie within 0.5 eV, and the levels there are smeared by 0.05 eV. A mode's diffusivity sums its couplings to the others by the heat flux, and we gave that sum's delta function a Gaussian's standard deviation of 0.56 meV, which is four spacings of the lower half of the modes. The modes have Bose–Einstein statistics, and the structure is frozen at every temperature. Anharmonicity, the long free paths of sound waves, any electrons' heat and a film's interfaces are left out.", "known_error": "It usually reads low, and it failed its check on changes. For about 35 chalcogenide glasses and films at room temperature, it gave a median of about 0.75 of the measured value, and 0.6 to 1.15 for eight in ten. Most bulk selenides read about 0.7, as did Ge₂Sb₂Te₅, the best-measured film, while one laboratory's films and two Te-rich glasses mostly read high. It followed the changes among bulk Ge–Ga–Se glasses, but among like tellurides it did worse than assuming none. Other temperatures are unchecked, and many such glasses soften or crystallise below 600 K.", "at_300_k_w_per_m_k": 0.163, "along_x_y_and_z_at_300_k_w_per_m_k": [0.199, 0.153, 0.137], "by_temperature_w_per_m_k": {"100 K": 0.142, "150 K": 0.153, "200 K": 0.158, "250 K": 0.161, "300 K": 0.163, "400 K": 0.164, "500 K": 0.165, "600 K": 0.166}}, "run_times": ["r²SCAN+rVV10 relaxation, perturbation theory and Allen–Feldman sums in our DFT code (97 atoms): 508 s on 16 vCPUs (AMD EPYC)."]}